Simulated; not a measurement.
{"formula": "C6H14N4O4S", "space_group": "C2/c", "property": "effective masses", "method": {"name": "r²SCAN+rVV10 without spin–orbit coupling or phonons, as the bare bands' conductivity masses, averaged over each edge's carriers at 300 K", "program": "The DFT code and BoltzTraP2 26.3.1"}, "notes": ["A carrier's mass is the harmonic mean over directions.", "The distance to the next band is the least at one k-point, among the states within 0.1 eV of the edge.", "A density-of-states mass gives the effective density of states at 300 K, and can lie under the conductivity mass where a band isn't parabolic.", "Values are capped at 50 mₑ. A heavier mass is only rough, and the interpolation's noise can make it far too light.", "Coordinates of k are in the reciprocal axes of the conventional cell.", "The remaining notes are on the crystal's structure and ground state.", "In a crystal of molecules, the gap in r²SCAN+rVV10 was typically 35 to 45% narrower than by G₀W₀ in our tests."], "caution": "Some of these results are doubtful; see the notes after them.", "structure": {"cell": {"a": 8.602, "b": 5.482, "c": 20.614, "beta": 99.85}, "sites": [["C", "8f", 0.0108, 0.1012, 0.1183], ["C", "8f", 0.0709, 0.2876, 0.345], ["C", "8f", 0.1048, 0.0503, 0.9285], ["H", "8f", 0.0676, 0.3005, 0.561], ["H", "8f", 0.0856, 0.0195, 0.6526], ["H", "8f", 0.0888, 0.1949, 0.0895], ["H", "8f", 0.1202, 0.3517, 0.9864], ["H", "8f", 0.1389, 0.1944, 0.3119], ["H", "8f", 0.152, 0.3976, 0.3795], ["H", "8f", 0.1586, 0.3735, 0.2049], ["O", "8f", 0.1402, 0.2542, 0.7782], ["O", "8f", 0.2452, 0.0117, 0.4446], ["N", "8f", 0.0471, 0.2505, 0.9523], ["N", "8f", 0.0496, 0.4496, 0.1915], ["S", "4e", 0, 0.614, 0.25]], "relaxed_in": "r²SCAN+rVV10", "starting_structure": "a measured one from the Crystallography Open Database"}, "values": {"electron_mass_mₑ": 2.7, "electron_masses_by_direction_mₑ": {"along a": 1.2, "along b": 3.3, "normal to the ab plane": "over 50"}, "electron_density_of_states_mass_mₑ": 5.2, "effective_density_of_conduction_states_at_300_K_per_cm3": 3e+20, "conduction_bottom_at": "zone-boundary point k = (0.5, 0.5, −0.5)", "distance_to_the_next_conduction_band_eV": 0.29, "hole_mass_mₑ": 39, "hole_masses_by_direction_mₑ": {"at 12° from [101]": 21, "along b": "over 50", "at 26° from a": "over 50"}, "hole_density_of_states_mass_mₑ": 21, "effective_density_of_valence_states_at_300_K_per_cm3": 2.5e+21, "valence_top_at": "zone-boundary point k = (0.5, 0.5, −0.5)", "distance_to_the_next_valence_band_eV": 0.0}, "ground_state": {"method": "r²SCAN+rVV10", "program": "dft", "energy_above_hull_meV_per_atom": 143, "magnetic_order": "none"}, "notes_on_the_results": {"notes": ["Electrons, whose edge lies at the zone-boundary point k = (0.5, 0.5, −0.5): 1.23 mₑ along a, 3.30 along b and over 31000 normal to the ab plane, with a harmonic mean of 2.69. Their density-of-states mass, with all bands and valleys, is 5.18 mₑ. At the edge's own wavevector, the next band lies 0.32 eV higher. Among the states within 0.1 eV of the edge, that vertical distance falls to about 0.29 eV.", "Holes, whose edge lies at the zone-boundary point k = (0.5, 0.5, −0.5): 21.2 mₑ at 12° from [101], 51 along b and 94 at 26° from a, with a harmonic mean of 38.7. Their density-of-states mass, with all bands and valleys, is 21.5 mₑ. At the edge's own wavevector, the next band lies 0.05 eV lower. Among the states within 0.1 eV of the edge, that vertical distance falls to zero.", "A check of the slopes at some points suggests that the interpolation makes the holes about 9% too heavy.", "The remaining notes are on the crystal's structure and ground state.", "Its volume ends 6% smaller than in the measured structure from which it began. The calculation leaves out thermal and zero-point expansion."], "on_the_method": {"known_error": "We have no test on crystals of molecules or on bands as narrow as its holes', whose masses depend strongly on the functional, and whose real carriers often hop as small polarons."}}, "run_times": {"this_property": ["r²SCAN+rVV10 single point with band energies, 6 runs (58 atoms, 21 k-points): from 12 s (bands at 1 k-point) to 1.9 min (bands at 320 k-points) on 16 vCPUs (Intel Xeon), summing to 5.6 min.", "BoltzTraP2, band interpolation and Boltzmann transport (58 atoms, 12 bands, 517 irreducible k-points): 5 s on 4 vCPUs (Intel Xeon).", "Together these used 90 vCPU-minutes."]}}